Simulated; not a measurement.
{"formula": "CoAsO4", "space_group": "C2/m", "property": "one free layer's structure and bands, and the energy to peel it off the crystal", "method": {"name": "r²SCAN+U+rVV10 (U = 2.3 eV on Co), with HSE06 for the gap that is marked so", "program": "dft", "known_error": "Layers with moments or a Hubbard U are all but untested against measurement, and in our tests of r²SCAN+rVV10 on others its exfoliation energies lay within the wide scatter of measurements for three crystals and 35% under the one measurement for a fourth, the gaps of 11 monolayers were on average a fifth narrower than tunnelling spectra give on a substrate (which itself narrows them), and the ionisation energies of three dichalcogenides were within 0.15 eV of the usual values on a substrate, so that with the narrow gaps their affinities came out 0.4 to 0.6 eV too large, while wide-gap BN's ionisation energy was 1.5 eV too small. Those tests were all without HSE06."}, "notes": ["X lies along the layer's a, and Y along its b.", "Here k is in the reciprocal vectors of the layer's cell.", "The layer's gap and levels depend on the Hubbard U, and on the program: in our tests on three such layers, two programs' gaps differed by 0.03 to 0.5 eV.", "The layer's values leave out spin–orbit coupling.", "The shortest contact between the crystal's layers is O–O.", "The layer was relaxed with about 14 Å of vacuum between its images, keeping its symmetry, and wasn't tested for distortions or unstable vibrations. Its cell is converged to about 0.3% by its stress, with any steps made between relaxations in fixed cells.", "The space group and the ground state are the bulk crystal's, as are the sizes of the errors in the later notes, though their warnings about the method hold for the layer too.", "The remaining notes are on the crystal's structure and ground state.", "In a compound of low-spin Fe, Co or Ni without moments, the gap in r²SCAN+U+rVV10 can be too wide as well as too narrow."], "caution": "Some of these results are doubtful; see the notes after them.", "values": {"exfoliation_energy_meV_per_Å2": 20.5, "exfoliation_energy_meV_per_atom": 47, "exfoliation_energy_from_a_better_stacking_meV_per_Å2": 21.2, "layer_band_gap_eV": 3.04, "layer_gap_is_direct": false, "layer_least_direct_gap_eV": 3.21, "layer_valence_top_at": "a point near k = (0.18, 0.26)", "layer_conduction_bottom_at": "Y", "layer_band_gap_hse06_eV": 4.43, "layer_ionisation_energy_eV": 8.65, "layer_electron_affinity_eV": 5.61, "layer_magnetic_order": "none", "layer_thickness_between_outermost_nuclei_Å": 1.97, "layer_strain_when_freed_percent": 0.0, "layer_spacing_in_the_crystal_Å": 4.49, "shortest_contact_between_layers_Å": 3.03}, "structure": {"free_layer": {"layer_group_in_its_standard_setting": "p2/m11", "cell": {"a": 2.823, "b": 4.839, "gamma": 90.0}, "columns": ["element", "x", "y", "height_Å"], "atoms": [["Co", 0.0, 0.0, 0.0], ["As", 0.5, 0.5, 0.0], ["O", 0.0, 0.6611, -0.984], ["O", 0.5, 0.1805, -0.924], ["O", 0.5, 0.8195, 0.924], ["O", 0.0, 0.3389, 0.984]], "relaxed_in": "r²SCAN+U+rVV10 (U = 2.3 eV on Co)"}, "bulk_crystal": {"cell": {"a": 10.242, "b": 2.823, "c": 4.839, "beta": 118.79}, "sites": [["Co", "2a", 0, 0, 0], ["As", "2d", 0, 0.5, 0.5], ["O", "4i", 0.1095, 0, 0.4505], ["O", "4i", 0.3972, 0, 0.0756]], "relaxed_in": "r²SCAN+U+rVV10 (U = 2.3 eV on Co)", "starting_structure": "a calculated one from the Alexandria database"}}, "ground_state": {"method": "r²SCAN+U+rVV10", "program": "dft", "energy_above_hull_meV_per_atom": 87, "magnetic_order": "none"}, "notes_on_the_results": {"notes": ["By an estimate from runs of rigid layers, the crystal would gain 0.7 meV/Å² by sliding its layers to another stacking.", "Where the edges lie is less sure than the gap, since other valleys may come close.", "In HSE06, by the DFT code, at the same positions and without spin–orbit coupling, the layer's gap is 4.43 eV, indirect by 0.21 eV. If this gap lies between the filled and the empty d levels of Co, HSE06 may overstate it, since in pyrite it sets such levels over 1 eV farther apart than GW does (Zhang and Jiang, 2021, Front. Chem. 9, 747972). The crystal's gap in HSE06 is 4.22 eV.", "The remaining notes are on the crystal's structure and ground state.", "Another structure of this formula, one built by analogy with a form of RhAsO₄, in space group I4_1md, lies 68 meV per atom below the crystal."]}, "run_times": {"this_property": ["r²SCAN+U+rVV10 single point, 9 runs (6 atoms): from 8 s to 10 s (both of those: 240 k-points) on 4 vCPUs (AMD EPYC), summing to 81 s.", "r²SCAN+U+rVV10 relaxation in a fixed cell, 3 runs (6 atoms, 40 k-points, cell with vacuum): from 10 s (3 steps) to 10 s (4 steps) on 4 vCPUs (AMD EPYC), summing to 30 s.", "r²SCAN+U+rVV10 single point with band energies, 3 runs (6 atoms, 40 k-points, cell with vacuum): from 11 s (bands at 26 k-points) to 14 s (bands at 57 k-points) on 4 vCPUs (AMD EPYC), summing to 38 s.", "HSE06 single point with band energies, 2 runs (6 atoms): 7 s (24 k-points, bands at 4 k-points, cell with vacuum) and 7 s (135 k-points, bands at 7 k-points) on 16 vCPUs (AMD EPYC).", "Together these used 14 vCPU-minutes."]}}